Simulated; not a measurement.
{"formula": "Ca2InSbO6", "space_group": "P2_1/c", "property": "electronic permittivity and Born charges", "method": {"name": "HSE06 perturbation theory, with the ions held, on the structure from r²SCAN", "program": "dft", "known_error": "In our tests of HSE06 on 19 crystals without moments, the electronic permittivity was typically 2% from the measured one, and at worst 35% too low."}, "notes": ["The indices and the reflectance, at normal incidence, hold well below the gap and above the vibrations, and the polarisability is by Clausius and Mossotti's relation. A single permittivity is a mean over directions, and the single index and the reflectance follow from the mean electronic permittivity. The principal indices are listed lowest first, and the birefringence is their spread.", "Tensors have x along a and y in the plane of a and b, and a Born tensor is that of the atom at its site's listed position, with a row for each direction of the field. An element's sites are numbered in the structure's order.", "The structure's stability wasn't tested in HSE06.", "The values leave out spin–orbit coupling.", "The remaining notes are on the crystal's structure and ground state.", "The gap in r²SCAN is typically 20 to 30% too narrow, by our tests."], "caution": "Some of these results are doubtful; see the notes after them.", "structure": {"cell": {"a": 5.521, "b": 5.712, "c": 9.638, "beta": 124.82}, "sites": [["Ca", "4e", 0.2336, 0.0548, 0.7485], ["In", "2a", 0, 0, 0], ["Sb", "2d", 0.5, 0, 0.5], ["O", "4e", 0.1559, 0.1899, 0.4479], ["O", "4e", 0.2557, 0.7121, 0.4407], ["O", "4e", 0.3677, 0.0422, 0.2613]], "relaxed_in": "r²SCAN", "starting_structure": "a calculated one from the Open Quantum Materials Database"}, "values": {"electronic_permittivity": 3.72, "refractive_index": 1.93, "principal_refractive_indices": [1.922, 1.929, 1.934], "birefringence": 0.012, "reflectance_below_the_gap": 0.1, "electronic_polarisability_Å3_per_formula_unit": 14.2, "electronic_permittivity_tensor": [[3.72, 0, 0.01], [0, 3.74, 0], [0.01, 0, 3.7]], "born_charges_e": [{"site": "Ca", "mean": 2.41, "tensor": [[2.45, 0.09, 0.04], [0.17, 2.44, 0.02], [-0.01, 0.05, 2.36]]}, {"site": "In", "mean": 3.57, "tensor": [[3.53, 0.21, -0.32], [-0.18, 3.63, 0.04], [0.27, 0.13, 3.55]]}, {"site": "Sb", "mean": 4.74, "tensor": [[4.72, 0.28, 0.45], [-0.22, 4.78, 0], [-0.33, -0.15, 4.72]]}, {"site": "O1", "mean": -2.19, "tensor": [[-2.41, 0.51, -0.08], [0.57, -2.35, -0.01], [-0.05, -0.02, -1.81]]}, {"site": "O2", "mean": -2.19, "tensor": [[-2.22, -0.55, -0.12], [-0.52, -2.56, -0.2], [-0.06, -0.17, -1.81]]}, {"site": "O3", "mean": -2.19, "tensor": [[-1.95, 0.07, 0.1], [0.15, -1.74, 0.07], [0.15, 0.08, -2.88]]}]}, "ground_state": {"method": "r²SCAN", "program": "dft", "energy_above_hull_meV_per_atom": 0, "magnetic_order": "none"}, "notes_on_the_results": {"notes": ["Those differ slightly, which adds to the error of any difference between the runs, and can by itself fail a check.", "The field's k-mesh was a little too coarse. So HSE06's response is corrected by two thirds of the change that r²SCAN shows from that mesh to a converged one, since HSE06's electronic permittivity changed by about that share in our tests. Uncorrected, the mean electronic permittivity is 3.68."]}, "run_times": {"this_property": ["HSE06 single point (20 atoms, 12 k-points): 16 s on 16 vCPUs (Intel Xeon).", "HSE06 DFPT permittivity and Born charges with their ground state (20 atoms, 12 k-points): 6.5 min on 16 vCPUs (Intel Xeon).", "r²SCAN DFPT permittivity and Born charges with their ground state (20 atoms, 12 k-points): 47 s on 16 vCPUs (Intel Xeon).", "r²SCAN DFPT permittivity and Born charges with their ground state (20 atoms, 36 k-points, further k-points of its own for the field's response): 19 s on 16 vCPUs (AMD EPYC).", "Together these used 2.1 vCPU-hours."]}}